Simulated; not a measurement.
{"formula": "LiTaO3", "space_group": "R3c", "property": "sound speeds, the Debye temperature, and rough estimates of the thermal conductivity", "method": {"name": "Christoffel's equation for sound, starting from the crystal as relaxed in MS2", "program": "VASP 6.6.1", "run_in": "MS2", "by_quantity": ["Debye temperature, longitudinal speed of sound, transverse speed of sound: MS2, from the elastic constants"], "in_general": "The elastic constants, from strained cells in the ground state's own method, give the speeds and the Debye temperature. Cahill's model gives the conductivity of a glass, and Slack's formula a rough one for the crystal, with no scattering calculated and the anharmonicity guessed from Poisson's ratio. In our test on 51 measured crystals, with r²SCAN's elastic constants, Slack's was typically off by a factor of 2.6, either way. The ground state's own program gives the stresses. Our own scripts fit the elastic constants to them, and apply the published formulas."}, "values": {"longitudinal_sound_speed_of_a_polycrystal_in_km/s": 5.88, "shear_sound_speed_of_a_polycrystal_in_km/s": 3.51, "Debye_mean_of_the_sound_speeds_in_km/s": 3.88, "highest_sound_speed_in_any_direction_in_km/s": 6.14, "lowest_sound_speed_in_any_direction_in_km/s": 3.38, "acoustic_impedance_of_a_polycrystal_in_MRayl": 44.1, "Debye_temperature_from_the_elastic_constants_in_K": 528, "least_lattice_thermal_conductivity_at_300_K_by_Cahill's_model_in_W/(m_K)": 1.26, "lattice_thermal_conductivity_at_300_K_by_Slack's_formula_in_W/(m_K)": 18.7}, "structure": {"cell": {"a": 5.124, "c": 13.776}, "sites": [["Li", "6a", 0, 0, 0], ["Ta", "6a", 0, 0, 0.2163], ["O", "18b", 0.0461, 0.3441, 0.2855]], "relaxed_in": "MS2", "starting_structure": "a measured one from the Crystallography Open Database"}, "notes_on_the_results": {"notes": ["Sound, from the elastic constants by VASP's MS2: in a polycrystal 5.88 km/s lengthwise and 3.51 in shear, from a bulk modulus of 136 GPa, a shear modulus of 92.3 GPa and a density of 7.50 g/cm³. Its acoustic impedance is 44.1 MRayl.", "The three waves' speeds in km/s are 5.70, 3.70 and 3.39 along a; 6.14, 3.56 and 3.56 along c. Over all directions they range from 3.38 to 6.14.", "Debye temperature: 528 K, from a mean speed of 3.88 km/s, which is over the single crystal's directions and weights the slowest waves most.", "Cahill's model gives 1.26 W/(m K) at 300 K for the conductivity that its lattice would have as a glass, which is roughly the least that it could have.", "Slack's formula gives 19 W/(m K) at 300 K, for 10 atoms in the primitive cell and a Grüneisen parameter of 1.38, which is only guessed from Poisson's ratio, 0.22. No scattering of phonons was calculated."]}, "run_times": {"this_calculation": ["The learned potential PET-OMat, finite-difference Hessian to precondition DFT's relaxation, 5 runs (10 atoms): 10 to 11 s each on 4 vCPUs (AMD EPYC), summing to 52 s.", "VASP, MS2 relaxation in a fixed cell for the elastic constants, 5 runs (10 atoms, 6×6×6 k-mesh): from 3.8 min (3 steps) to 7.2 min (5 steps) on 16 vCPUs (AMD EPYC), summing to 27 min.", "Together these used 7.4 vCPU-hours."]}}